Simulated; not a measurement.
{"formula": "Sr5Nb4O15", "space_group": "P-3c1", "property": "the electronic and static permittivities, Born charges and optical vibrations at Γ", "method": {"name": "the dielectric response, starting from the crystal as relaxed in r²SCAN+D4", "program": "our DFT code", "run_in": "r²SCAN+D4", "as_run": ["Our DFT code calculated the response to a field by perturbation theory in r²SCAN, and the vibrations at Γ from displacements in r²SCAN+D4, for the relaxed crystal."], "by_quantity": ["birefringence: r²SCAN, of the electrons alone, at long wavelengths; in size", "electronic permittivity: r²SCAN", "refractive index: r²SCAN, of the electrons alone, at long wavelengths"], "in_general": "Perturbation theory gives the electronic permittivity and, except in most magnets, the Born charges. Where it can't take the ground state's functional, another stands in. Harmonic vibrations give the ions' part. Against measurements, r²SCAN's electronic permittivity was typically 5% off (HSE06's 2%), at worst 31% high or 66% low, and the top frequency 3%. Across 120 crystals, r²SCAN's static permittivity was typically 4% off below 20, and 21% above. Our DFT code gives the electrons' response and force constants. A repeat uses VASP. Our own scripts take slopes where runs give only forces or Berry phases, impose symmetry and sum rules, find the modes, and apply Gonze and Lee's formulas."}, "notes": ["Our DFT code calculated the response to a field by perturbation theory in r²SCAN, and the vibrations at Γ from displacements in r²SCAN+D4, for the relaxed crystal."], "structure": {"cell": {"a": 5.662, "c": 22.883}, "sites": [["Sr", "2a", 0, 0, 0.25], ["Sr", "4d", "1/3", "2/3", 0.0298], ["Sr", "4d", "1/3", "2/3", 0.3585], ["Nb", "4c", 0, 0, 0.0904], ["Nb", "4d", "1/3", "2/3", 0.1971], ["O", "6f", 0.4565, 0, 0.25], ["O", "12g", 0.1026, 0.3327, 0.4446], ["O", "12g", 0.1193, 0.3319, 0.6538]], "relaxed_in": "r²SCAN+D4", "starting_structure": "a measured one from the Crystallography Open Database"}, "values": {"electronic_permittivity": "4.5 (in r²SCAN)", "static_permittivity": 59.8, "refractive_index": "2.121 (in r²SCAN)", "birefringence": "0.139 (in r²SCAN)", "lowest_optical_vibration_at_Γ_in_cm⁻¹": 42, "highest_vibration_at_Γ_without_the_longitudinal_shift_in_cm⁻¹": 854, "highest_vibration_at_Γ_with_the_longitudinal_shift_in_cm⁻¹": 855}, "notes_on_the_results": {"notes": ["Electronic permittivity ε∞, with the ions held: 4.69 in the plane of a and b and 4.11 along c, with a mean of 4.50. Well below the gap and above the vibrations, the mean gives a refractive index of 2.121, and the birefringence is 0.139, with the lower index for a field along c.", "Born charges in e, as means over directions, with their range over an element's sites: Sr +2.37 to +2.93, Nb +5.91 to +7.27, O −2.94 to −2.37.", "Static permittivity, with the ions free and the cell held: 79.1 in the plane of a and b and 21.2 along c, with a mean of 59.8. Of the 55.3 that the ions add to the mean, 20.6 comes from the vibration at 69 cm⁻¹ (kinetic energy 60% O, 28% Sr and 11% Nb), 8.95 from that at 137 cm⁻¹ (59% Sr and 39% O) and 5.68 from that at 222 cm⁻¹ (53% Nb and 38% O). The lowest vibration that adds 0.1 or more is at 52 cm⁻¹ (43% Sr, 34% O and 23% Nb), and adds 5.50. The polar vibrations' mean frequency, weighted by what each adds and taken over inverse squares, is 84 cm⁻¹.", "Optical vibrations at Γ, without the longitudinal shift, run from 42 to 854 cm⁻¹, and number 141. The lowest one's kinetic energy is 34% Nb, 33% O and 33% Sr, and the highest one's 99% O. With the field that a long polar wave brings, the highest frequency in any direction is 855 cm⁻¹."]}, "run_times": {"this_calculation": ["Our DFT code, r²SCAN+D4 finite-difference Γ-point phonons with their ground state (48 atoms, 16 k-points): 4.7 min on 16 vCPUs (AMD EPYC).", "Our DFT code, r²SCAN DFPT permittivity and Born charges with their ground state (48 atoms, 16 k-points, further k-points of its own for the field's response): 76 s on 16 vCPUs (AMD EPYC).", "Together these used 95 vCPU-minutes."]}}